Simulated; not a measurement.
{"formula": "CsBeAsO4", "space_group": "Pna2_1", "property": "refractive index and optical absorption", "method": {"name": "r²SCAN by independent particles, moved to HSE06's gap, without excitons, local fields, phonons or spin–orbit coupling", "program": "dft", "known_error": "In our tests on 54 crystals with direct gaps over 1.2 eV, it missed the refractive index measured below the gap by 3% on average, while Abbe numbers were about a quarter too high, and absorption near the edge was often only half the measured."}, "notes": ["The onsets share the error of HSE06's gap. In our tests on 19 crystals other than halides to which it gave over 6 eV, HSE06 missed the measured gap, mostly an edge of absorption, by 0.65 eV on average, and was usually too narrow.", "The remaining notes are on the crystal's structure and ground state.", "The gap in r²SCAN is typically 20 to 30% too narrow, by our tests."], "structure": {"cell": {"a": 9.412, "b": 8.846, "c": 5.167}, "sites": [["Cs", "4a", 0.0061, 0.1826, 0], ["Be", "4a", 0.1706, 0.405, 0.4993], ["As", "4a", 0.1742, 0.5858, 0.9977], ["O", "4a", -0.0001, 0.6225, 0.9823], ["O", "4a", 0.2228, 0.4464, 0.7921], ["O", "4a", 0.2239, 0.538, 0.3003], ["O", "4a", 0.2416, 0.2445, 0.4081]], "relaxed_in": "r²SCAN", "starting_structure": "a measured one from the Crystallography Open Database"}, "values": {"refractive_index_at_long_wavelengths": 1.66, "electronic_permittivity": 2.76, "refractive_index_at_589_nm": 1.68, "birefringence_at_long_wavelengths": 0.003, "birefringence_at_589_nm": 0.003, "abbe_number": 63, "onset_of_direct_absorption_at_1_per_μm_eV": 7.01, "onset_above_band_gap_eV": 0.85, "onset_of_direct_absorption_at_10_per_μm_eV": 7.37, "direct_absorption_at_589_nm_per_μm": 0, "efficiency_of_an_ideal_solar_cell_0.5_μm_thick_by_direct_absorption_percent": 0.0}, "ground_state": {"method": "r²SCAN", "program": "dft", "energy_above_hull_meV_per_atom": 0, "magnetic_order": "none"}, "notes_on_the_results": {"notes": ["Every transition is moved up by 1.17 eV, which makes the least direct gap 6.16 eV, as in HSE06. That is also its band gap.", "The transition across r²SCAN's least direct gap, at Γ, is forbidden or nearly so: its Kane energy 2|p|²/m is under 0.01 eV. The first transition at that point whose mean Kane energy is 1 eV or more lies 0.91 eV higher.", "Direct absorption that is under 1 per μm, but can still matter in a thick piece, begins at the least direct gap of 6.16 eV.", "The polarisations' onsets lie close together: their spread, from where one reaches 1 per μm to where all do, is 0.07 eV.", "Up to 13 eV, the mean ε₂, smoothed, has peaks of 2.5 at 8.7 eV and 2.8 at 12.0 eV."]}, "run_times": {"this_property": ["HSE06 single point with band energies (28 atoms, 18 k-points, bands at 7 k-points): 50 s on 16 vCPUs (AMD EPYC).", "r²SCAN single point with independent-particle optics, 2 runs (28 atoms, 54 k-points): 53 s (1 k-point for the optics, 56 empty bands) and 14 min (90 empty bands) on 4 vCPUs (AMD EPYC).", "Together these used 73 vCPU-minutes."]}}